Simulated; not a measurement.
{"formula": "Fe2(SO4)3", "space_group": "P2_1/c", "property": "electric field gradients and quadrupole couplings", "method": {"name": "r²SCAN+U (U = 2.5 eV on Fe)", "program": "dft", "known_error": "In our tests on 74 crystals, none a known magnet or with a U, 83 quadrupole couplings lay typically 10% from the measured ones, but small ones can be far off, and in four salts with nearly degenerate d orbitals Fe's Mössbauer splittings were mostly 1.6 to 3 times too large."}, "notes": ["The gradients are for atoms at rest. Vzz is the tensor's principal value of largest size. A coupling is the size of eQVzz/h, for the isotope's tabulated quadrupole moment Q (Stone, IAEA, INDC(NDS)-0833, 2021). A site's number counts its element's sites in the structure's order.", "The gradients are those of the magnetic state, whose order, uneven filling of the orbitals or slight distortion can give a site a gradient or an asymmetry that the structure's symmetry forbids. Where it makes a site's atoms differ, the largest is given. An NQR line leaves out the hyperfine field of that order, which would split it.", "The remaining notes are on the crystal's structure and ground state.", "In our tests on oxides, the gap in r²SCAN with a U missed measured ones by 0.5 eV on average, and was about as often too wide as too narrow.", "r²SCAN+U can choose the wrong magnetic order, or give one to a crystal that really has none."], "caution": "Some of these results are doubtful; see the notes after them.", "values": {"sites": {"Fe1": {"Vzz_1e21_V_per_m2": 1.22, "asymmetry": 0.49}, "Fe2": {"Vzz_1e21_V_per_m2": 1.74, "asymmetry": 0.97}, "S1": {"Vzz_1e21_V_per_m2": 0.76, "asymmetry": 0.99, "isotope": "33S", "quadrupole_coupling_size_MHz": 1.28, "highest_NQR_line_MHz": 0.736}, "S2": {"Vzz_1e21_V_per_m2": 1.16, "asymmetry": 0.45, "isotope": "33S", "quadrupole_coupling_size_MHz": 1.95, "highest_NQR_line_MHz": 1.01}, "S3": {"Vzz_1e21_V_per_m2": -0.92, "asymmetry": 0.5, "isotope": "33S", "quadrupole_coupling_size_MHz": 1.54, "highest_NQR_line_MHz": 0.799}, "O1": {"Vzz_1e21_V_per_m2": 14.2, "asymmetry": 0.15, "Vzz_axis": "towards a neighbouring S", "isotope": "17O", "quadrupole_coupling_size_MHz": 8.79, "highest_NQR_line_MHz": 2.62}, "O2": {"Vzz_1e21_V_per_m2": 14.4, "asymmetry": 0.11, "Vzz_axis": "towards a neighbouring S", "isotope": "17O", "quadrupole_coupling_size_MHz": 8.92, "highest_NQR_line_MHz": 2.67}, "O3": {"Vzz_1e21_V_per_m2": 14.3, "asymmetry": 0.22, "Vzz_axis": "towards a neighbouring S", "isotope": "17O", "quadrupole_coupling_size_MHz": 8.87, "highest_NQR_line_MHz": 2.63}, "O4": {"Vzz_1e21_V_per_m2": 14.9, "asymmetry": 0.04, "Vzz_axis": "towards a neighbouring S", "isotope": "17O", "quadrupole_coupling_size_MHz": 9.24, "highest_NQR_line_MHz": 2.77}, "O5": {"Vzz_1e21_V_per_m2": 14.7, "asymmetry": 0.12, "Vzz_axis": "towards a neighbouring S", "isotope": "17O", "quadrupole_coupling_size_MHz": 9.09, "highest_NQR_line_MHz": 2.72}, "O6": {"Vzz_1e21_V_per_m2": 14.4, "asymmetry": 0.2, "Vzz_axis": "towards a neighbouring S", "isotope": "17O", "quadrupole_coupling_size_MHz": 8.89, "highest_NQR_line_MHz": 2.65}, "O7": {"Vzz_1e21_V_per_m2": 14.3, "asymmetry": 0.16, "Vzz_axis": "towards a neighbouring S", "isotope": "17O", "quadrupole_coupling_size_MHz": 8.87, "highest_NQR_line_MHz": 2.65}, "O8": {"Vzz_1e21_V_per_m2": 14.4, "asymmetry": 0.15, "Vzz_axis": "towards a neighbouring S", "isotope": "17O", "quadrupole_coupling_size_MHz": 8.92, "highest_NQR_line_MHz": 2.66}, "O9": {"Vzz_1e21_V_per_m2": 14.8, "asymmetry": 0.07, "Vzz_axis": "towards a neighbouring S", "isotope": "17O", "quadrupole_coupling_size_MHz": 9.13, "highest_NQR_line_MHz": 2.74}, "O10": {"Vzz_1e21_V_per_m2": 14.3, "asymmetry": 0.14, "Vzz_axis": "towards a neighbouring S", "isotope": "17O", "quadrupole_coupling_size_MHz": 8.87, "highest_NQR_line_MHz": 2.65}, "O11": {"Vzz_1e21_V_per_m2": 14.3, "asymmetry": 0.19, "Vzz_axis": "towards a neighbouring S", "isotope": "17O", "quadrupole_coupling_size_MHz": 8.83, "highest_NQR_line_MHz": 2.63}, "O12": {"Vzz_1e21_V_per_m2": 14.7, "asymmetry": 0.11, "Vzz_axis": "towards a neighbouring S", "isotope": "17O", "quadrupole_coupling_size_MHz": 9.09, "highest_NQR_line_MHz": 2.72}}}, "structure": {"cell": {"a": 8.328, "b": 8.586, "c": 14.247, "beta": 124.97}, "sites": [["Fe", "4e", 0.1323, 0.0338, 0.3835], ["Fe", "4e", 0.3683, 0.0344, 0.1152], ["S", "4e", 0.0364, 0.6159, 0.6453], ["S", "4e", 0.2552, 0.1197, 0.6511], ["S", "4e", 0.4567, 0.7477, 0.9946], ["O", "4e", 0.0343, 0.7269, 0.1859], ["O", "4e", 0.1077, 0.5029, 0.7388], ["O", "4e", 0.1177, 0.0814, 0.6811], ["O", "4e", 0.1633, 0.0898, 0.529], ["O", "4e", 0.1651, 0.0735, 0.9496], ["O", "4e", 0.1685, 0.6121, 0.6074], ["O", "4e", 0.2666, 0.6724, 0.9485], ["O", "4e", 0.3023, 0.213, 0.1758], ["O", "4e", 0.3843, 0.1343, 0.4382], ["O", "4e", 0.4336, 0.0235, 0.7194], ["O", "4e", 0.4594, 0.6902, 0.3989], ["O", "4e", 0.4853, 0.627, 0.5734]], "relaxed_in": "r²SCAN+U (U = 2.5 eV on Fe)", "starting_structure": "a measured one from the Crystallography Open Database"}, "ground_state": {"method": "r²SCAN+U", "program": "dft", "energy_above_hull_meV_per_atom": 0, "magnetic_order": "ferrimagnetic"}, "notes_on_the_results": {"notes": ["By Löwdin's projections, O12's p orbital along the axis of Vzz holds 1.47 electrons, and the two across it 1.80 each on average; O4's p orbital along the axis of Vzz holds 1.48 electrons, and the two across it 1.80 each on average; O9's p orbital along the axis of Vzz holds 1.47 electrons, and the two across it 1.80 each on average. These counts move charge from anions to cations, so they compare only between sites with like neighbours, and to about 0.03 electron. In our tests such counts followed large changes of a gradient, but not always those of about 10%.", "Where the asymmetry is near 1, Vzz's sign and axis say little.", "The remaining notes are on the crystal's structure and ground state.", "Its volume ends 6% larger than in the measured structure from which it began, which is beyond the usual error.", "Its opposed Fe moments are equal, as in an antiferromagnet, and it counts as ferrimagnetic only because no symmetry relates their sites."]}, "run_times": {"this_property": ["r²SCAN+U single point with electric field gradients (68 atoms, 60 k-points, spin-polarised): 2.0 min on 16 vCPUs (AMD EPYC).", "r²SCAN+U single point (68 atoms, 60 k-points, spin-polarised): 3.5 min on 16 vCPUs (AMD EPYC).", "Together these used 89 vCPU-minutes."]}}